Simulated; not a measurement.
{"formula": "Sr2CrF6", "space_group": "P4_2/mnm", "property": "Bader charges", "method": {"name": "r²SCAN+U (U = 1 eV on Cr), with Bader's analysis of the density", "program": "our DFT code", "known_error": "In our tests on over 100 crystals, our DFT code's and VASP's mean charges of an element differed by 0.01 e in the median, and by about 0.3 e at most, in perchlorates, where our DFT code's match a calculation with all the electrons."}, "notes": ["A Bader charge is not an oxidation state: in a salt it's usually smaller, and in an alloy it also counts how the atoms share the space.", "Our own script averages the atoms' charges, and gives any maximum of the density on a bond between two like atoms of a non-metal or metalloid to those atoms.", "The remaining notes are on the crystal's structure and ground state.", "In our tests on five chlorides and bromides, the gap in r²SCAN with a U was up to 1.5 eV too narrow. We have tested no fluoride, whose gap may be several eV too narrow.", "r²SCAN+U can choose the wrong magnetic order, or give one to a crystal that really has none."], "caution": "The crystal's structure or ground state is in some doubt; see the notes after the results.", "structure": {"cell": {"a": 5.215, "c": 11.159}, "sites": [["Sr", "4e", 0, 0, 0.3356], ["Cr", "2a", 0, 0, 0], ["F", "4f", 0.2723, 0.2723, 0], ["F", "8j", 0.3194, 0.3194, 0.344]], "relaxed_in": "r²SCAN+U (U = 1 eV on Cr)", "starting_structure": "a calculated one from the Alexandria database"}, "values": {"mean_charges_e": {"Sr": 1.72, "Cr": 1.62, "F": -0.84}, "mean_basin_volumes_Å3": {"Sr": 17.6, "Cr": 11.0, "F": 17.6}}, "ground_state": {"method": "r²SCAN+U", "program": "our DFT code", "energy_above_hull_meV_per_atom": 141, "magnetic_order": "ferromagnetic", "kind_of_order_is_decided_in_this_method": false}, "notes_on_the_results": {"notes": ["The remaining notes are on the crystal's structure and ground state.", "The magnetic order is undecided, since the lowest states are too close to rank with confidence.", "The gap depends on the order: in r²SCAN+U and on the same k-points, another state, with opposed spins and no net moment, has a gap that is 0.08 eV wider."]}, "run_times": {"this_property": ["Our DFT code, r²SCAN+U single point with Bader charges (18 atoms, 128 k-points, spin-polarised): 49 s on 4 vCPUs (AMD EPYC)."]}}